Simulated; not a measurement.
{"material": "amorphous La₀.₈Ta₀.₂O₁.₇ on Si", "family": "amorphous insulators on silicon, germanium and other cubic channels", "design": {"channel": "Si", "host": "La", "guest": "Ta", "share": 0.2, "nitrogen": 0}, "what": "one periodic stack of amorphous La₀.₈Ta₀.₂O₁.₇ and Si(001), with two interfaces", "formula": "La32Ta8O84Si88", "method": "A stack is periodic, with two abrupt interfaces on Si(001), and has no native oxide, interlayer, hydrogen or fixed charge. The insulator has just enough extra anions to take the electrons of the faces' cut bonds. The insulator was melted and quenched between the faces by the learned potential PET-MAD, with every mass set to 25 u, under restraints that keep the channel whole, its back bonds free of anions, the anions apart and the film unpolarised. Then r²SCAN relaxed it for up to about eight steps at one k-point, with the channel's inner planes held, and lined up the two sides by the potentials at their atoms. The insulator's edges are medians over 6 cells of the glass alone, which PET-MAD quenched and r²SCAN relaxed. They are from PBE0 with 1/ε∞ of exact exchange, in one snapshot of PET-MAD's zero-point and 300 K vibrations. The channel's edges are HSE06's at r²SCAN's lattice, with the valence edge raised as spin–orbit coupling raises r²SCAN's. The code is our DFT code, but for the channel's lattice and spin–orbit shift and the glass's ε∞, which are VASP's.", "check_against_measurements": {"summary": "This method failed its check, against internal photoemission from one group on 12 channels and photoemission from seven groups on silicon. Between channels, a change in the insulator's conduction edge over the channel's valence edge was 0.68 eV off (root mean square), where 0.5 was allowed and predicting no change gives 0.70. A change of insulator was 0.69 eV off for electrons, against 0.64, and 0.87 for holes, against 0.92. Without silica, both were about twice as far off as predicting no change. Against internal photoemission, the conduction edges of insulators other than silica lay 0.5 eV too low on silicon, on average, and 0.5 eV too high on germanium. Barriers for holes were 0.7 eV too high on average, and Al₂O₃'s and HfO₂'s on silicon 0.9 to 2.3 eV too high. Nine of the alloy channels weren't compared, SiGe among them. The channel's gap, which the barrier for electrons subtracts, is unchecked, as are the density, the permittivity and the bonds.", "properties": {}}, "caveats": ["The potential feels no long-range field, and it sets where the ions near the interface end up, and so the interface's dipole. Melting eight pairs again in r²SCAN moved their mean barriers by up to 0.7 eV, and the standard errors leave that out.", "A stack has a gap if r²SCAN gives it over 0.3 eV at its one k-point. The others are averaged in, and the mean is unsound if they are the majority.", "By our own rule, a cell is partly crystallised if its cations' strongest Bragg peak is over half a perfect crystal's. Glassy ones have 0.15 to 0.4 of it, and some lie between.", "The hybrid's gaps of these glasses can miss those of real films by about 2 eV either way. Silica's is 9.9 eV against a measured 8.9 (Afanas'ev and Stesmans, 2000)."], "against_photoemission": "This very pair wasn't compared. In the check's AlLaO₃ on Si, the insulator's conduction edge over the channel's valence edge is within 0.1 eV of one group's measured value, and the barrier for holes is 0.36 eV above what follows from that group's gap of the insulator. In the check's LaLuO₃ on Si, the insulator's conduction edge over the channel's valence edge is 0.12 eV below one group's measured value, and the barrier for holes is 0.21 eV above what follows from that group's gap of the insulator. In the check's LaScO₃ on Si, the insulator's conduction edge over the channel's valence edge is 0.18 eV below one group's measured value, and the barrier for holes is within 0.1 eV of what follows from that group's gap of the insulator. This design may miss by another amount.", "this_stack": {"electron_barrier_ev": 1.879, "hole_barrier_ev": 2.493, "r2scan_gap_at_one_k_point_ev": 1.164}, "mean_of_all_stacks": {"electron_barrier_ev": 2.065, "hole_barrier_ev": 2.306, "percent_with_a_gap": 90.0}, "partly_crystallised": false, "strongest_bragg_peak_of_the_cations": 0.241, "mean_atom_of_the_channel_faces": {"bonds_to_insulator_anions": 2.0, "bonds_to_insulator_cations": 0.0, "bonds_along_the_face": 0.0, "share_with_under_four_bonds": 0.0}, "largest_force_left_ev_angstrom": 0.093, "quench_ps": 13.8, "structure_from_learned_potential": {"lattice_angstrom": [[10.88, 0.0, 0.0], [0.0, 10.88, 0.0], [0.0, 0.0, 32.974]], "sites_fractional": [["Si", 0.9847, 0.9776, 0.4138], ["Si", 0.2746, 0.2703, 0.4108], ["Si", 0.015, 0.5161, 0.4161], ["Si", 0.2206, 0.7249, 0.416], ["Si", 0.5253, 0.0151, 0.4101], ["Si", 0.7222, 0.2302, 0.4151], ["Si", 0.4886, 0.4687, 0.4114], ["Si", 0.7767, 0.7692, 0.4143], ["Si", 0.1254, 0.3776, 0.373], ["Si", 0.3784, 0.1232, 0.3709], ["Si", 0.1243, 0.8695, 0.3723], ["Si", 0.3754, 0.6232, 0.3754], ["Si", 0.6247, 0.3661, 0.3693], ["Si", 0.8755, 0.1261, 0.3748], ["Si", 0.6329, 0.8721, 0.3713], ["Si", 0.878, 0.6235, 0.373], ["Si", 0.0003, 0.2501, 0.3318], ["Si", 0.2487, 0.9983, 0.331], ["Si", 0.9987, 0.7484, 0.3299], ["Si", 0.2508, 0.5019, 0.3311], ["Si", 0.4985, 0.2473, 0.3283], ["Si", 0.7538, 0.002, 0.3305], ["Si", 0.4996, 0.7484, 0.3318], ["Si", 0.7504, 0.5002, 0.3311], ["Si", 0.125, 0.125, 0.2887], ["Si", 0.375, 0.375, 0.2887], ["Si", 0.125, 0.625, 0.2887], ["Si", 0.375, 0.875, 0.2887], ["Si", 0.625, 0.125, 0.2887], ["Si", 0.875, 0.375, 0.2887], ["Si", 0.625, 0.625, 0.2887], ["Si", 0.875, 0.875, 0.2887], ["Si", 0.0, 0.0, 0.2475], ["Si", 0.25, 0.25, 0.2475], ["Si", 0.0, 0.5, 0.2475], ["Si", 0.25, 0.75, 0.2475], ["Si", 0.5, 0.0, 0.2475], ["Si", 0.75, 0.25, 0.2475], ["Si", 0.5, 0.5, 0.2475], ["Si", 0.75, 0.75, 0.2475], ["Si", 0.125, 0.375, 0.2062], ["Si", 0.375, 0.125, 0.2062], ["Si", 0.125, 0.875, 0.2062], ["Si", 0.375, 0.625, 0.2062], ["Si", 0.625, 0.375, 0.2062], ["Si", 0.875, 0.125, 0.2062], ["Si", 0.625, 0.875, 0.2062], ["Si", 0.875, 0.625, 0.2062], ["Si", 0.0, 0.25, 0.165], ["Si", 0.25, 0.0, 0.165], ["Si", 0.0, 0.75, 0.165], ["Si", 0.25, 0.5, 0.165], ["Si", 0.5, 0.25, 0.165], ["Si", 0.75, 0.0, 0.165], ["Si", 0.5, 0.75, 0.165], ["Si", 0.75, 0.5, 0.165], ["Si", 0.125, 0.125, 0.1237], ["Si", 0.375, 0.375, 0.1237], ["Si", 0.125, 0.625, 0.1237], ["Si", 0.375, 0.875, 0.1237], ["Si", 0.625, 0.125, 0.1237], ["Si", 0.875, 0.375, 0.1237], ["Si", 0.625, 0.625, 0.1237], ["Si", 0.875, 0.875, 0.1237], ["Si", 0.9989, 0.0026, 0.084], ["Si", 0.2515, 0.2517, 0.0818], ["Si", 0.9967, 0.5059, 0.0814], ["Si", 0.2508, 0.7512, 0.0819], ["Si", 0.4977, 0.004, 0.0804], ["Si", 0.743, 0.2577, 0.0819], ["Si", 0.5004, 0.5017, 0.083], ["Si", 0.7516, 0.7503, 0.0823], ["Si", 0.1336, 0.3905, 0.0423], ["Si", 0.3745, 0.131, 0.0369], ["Si", 0.1291, 0.8847, 0.0425], ["Si", 0.3823, 0.6292, 0.0417], ["Si", 0.622, 0.3859, 0.0381], ["Si", 0.8741, 0.1325, 0.0445], ["Si", 0.63, 0.8783, 0.0416], ["Si", 0.8761, 0.6322, 0.0373], ["Si", 0.0152, 0.2492, 0.0076], ["Si", 0.2195, 0.0294, 0.9977], ["Si", 0.9908, 0.7856, 0.0004], ["Si", 0.276, 0.4968, 0.9983], ["Si", 0.4752, 0.283, 0.9965], ["Si", 0.7758, 0.9877, 0.0031], ["Si", 0.5177, 0.7425, 0.0006], ["Si", 0.7227, 0.5353, 0.9957], ["O", 0.8505, 0.7484, 0.7943], ["Ta", 0.1562, 0.9575, 0.7378], ["O", 0.7043, 0.2933, 0.6454], ["O", 0.6513, 0.7517, 0.6505], ["La", 0.0471, 0.7107, 0.8272], ["La", 0.4436, 0.7107, 0.8215], ["O", 0.3296, 0.5882, 0.6753], ["O", 0.2764, 0.4667, 0.5706], ["O", 0.4695, 0.9444, 0.6022], ["O", 0.9544, 0.4625, 0.4571], ["O", 0.38, 0.8733, 0.5284], ["La", 0.7431, 0.2369, 0.7135], ["O", 0.0317, 0.6102, 0.5531], ["La", 0.1201, 0.2234, 0.6713], ["La", 0.7514, 0.5847, 0.7571], ["O", 0.2533, 0.6581, 0.8573], ["O", 0.8324, 0.3762, 0.5494], ["O", 0.7063, 0.0316, 0.6668], ["O", 0.5277, 0.23, 0.813], ["O", 0.1135, 0.8759, 0.8764], ["La", 0.4862, 0.1543, 0.6464], ["O", 0.8866, 0.8915, 0.9885], ["O", 0.7146, 0.3676, 0.7798], ["O", 0.2237, 0.5729, 0.9599], ["O", 0.6443, 0.4852, 0.7049], ["La", 0.2335, 0.6913, 0.535], ["O", 0.752, 0.8091, 0.9052], ["La", 0.5763, 0.9218, 0.9102], ["La", 0.796, 0.1938, 0.586], ["La", 0.9789, 0.2377, 0.4814], ["La", 0.5007, 0.7196, 0.4737], ["O", 0.8772, 0.8778, 0.4292], ["O", 0.2536, 0.215, 0.8619], ["O", 0.6439, 0.58, 0.8211], ["O", 0.7298, 0.721, 0.4581], ["O", 0.3429, 0.6927, 0.5987], ["O", 0.4498, 0.8144, 0.9644], ["La", 0.7515, 0.4956, 0.4936], ["La", 0.2319, 0.0064, 0.8351], ["La", 0.4849, 0.0524, 0.7676], ["O", 0.3648, 0.381, 0.9831], ["O", 0.206, 0.8197, 0.7074], ["O", 0.455, 0.4203, 0.8627], ["La", 0.4222, 0.4185, 0.7179], ["Ta", 0.5789, 0.4036, 0.8193], ["La", 0.099, 0.6162, 0.6802], ["O", 0.7102, 0.8289, 0.7349], ["O", 0.5203, 0.2147, 0.7159], ["O", 0.1887, 0.3715, 0.7305], ["O", 0.9639, 0.3076, 0.965], ["O", 0.8587, 0.973, 0.835], ["O", 0.9504, 0.3022, 0.716], ["O", 0.7666, 0.2924, 0.457], ["O", 0.7319, 0.0398, 0.9597], ["Ta", 0.6436, 0.8844, 0.6857], ["Ta", 0.3497, 0.5124, 0.6224], ["O", 0.6139, 0.8786, 0.8151], ["O", 0.1246, 0.315, 0.523], ["La", 0.2679, 0.7754, 0.9215], ["O", 0.0325, 0.8459, 0.5482], ["O", 0.9313, 0.6312, 0.8817], ["O", 0.1196, 0.6195, 0.4285], ["O", 0.807, 0.7808, 0.5752], ["Ta", 0.7654, 0.9025, 0.7935], ["Ta", 0.4941, 0.0164, 0.5493], ["O", 0.2339, 0.9844, 0.9516], ["La", 0.8116, 0.1954, 0.8298], ["Ta", 0.0375, 0.3977, 0.7573], ["La", 0.5687, 0.7374, 0.5821], ["La", 0.2705, 0.002, 0.4761], ["O", 0.4623, 0.9457, 0.448], ["O", 0.8784, 0.1017, 0.5258], ["O", 0.984, 0.2386, 0.6185], ["O", 0.0855, 0.9023, 0.7856], ["O", 0.7332, 0.0652, 0.7686], ["O", 0.7743, 0.4853, 0.952], ["La", 0.9209, 0.9178, 0.9072], ["Ta", 0.9677, 0.7294, 0.5889], ["O", 0.9207, 0.5941, 0.6276], ["O", 0.6242, 0.1191, 0.4261], ["O", 0.1591, 0.4592, 0.6404], ["O", 0.6975, 0.3658, 0.8657], ["O", 0.1151, 0.1432, 0.9908], ["O", 0.1114, 0.4048, 0.8975], ["La", 0.0462, 0.4113, 0.581], ["O", 0.6122, 0.6311, 0.5258], ["O", 0.2607, 0.7874, 0.4586], ["O", 0.4531, 0.4837, 0.7843], ["O", 0.3806, 0.3702, 0.4283], ["O", 0.0472, 0.0407, 0.7061], ["O", 0.5097, 0.7278, 0.885], ["O", 0.6626, 0.1184, 0.884], ["O", 0.0436, 0.7541, 0.9552], ["La", 0.7555, 0.2444, 0.9334], ["O", 0.9951, 0.2937, 0.8005], ["O", 0.619, 0.64, 0.9819], ["O", 0.3487, 0.5721, 0.4967], ["O", 0.4831, 0.9334, 0.6955], ["O", 0.6275, 0.9298, 0.5288], ["O", 0.926, 0.1503, 0.8949], ["La", 0.4652, 0.2072, 0.8841], ["O", 0.089, 0.7771, 0.6287], ["La", 0.0071, 0.5343, 0.9377], ["La", 0.8542, 0.9051, 0.512], ["La", 0.1146, 0.2062, 0.916], ["O", 0.3935, 0.3558, 0.648], ["O", 0.5734, 0.1498, 0.5767], ["La", 0.2925, 0.872, 0.6432], ["O", 0.3984, 0.9966, 0.8786], ["O", 0.5242, 0.5346, 0.6106], ["O", 0.9509, 0.5417, 0.7338], ["O", 0.5674, 0.5148, 0.4499], ["O", 0.5382, 0.2376, 0.9546], ["O", 0.1096, 0.5227, 0.7953], ["O", 0.3878, 0.1262, 0.5195], ["La", 0.3227, 0.3603, 0.5091], ["La", 0.7023, 0.612, 0.8896], ["O", 0.3639, 0.8909, 0.7962], ["La", 0.7135, 0.5011, 0.6409], ["La", 0.2424, 0.4356, 0.8438], ["O", 0.2815, 0.0814, 0.6507], ["O", 0.2677, 0.0789, 0.7546], ["O", 0.2206, 0.2165, 0.4533], ["O", 0.0403, 0.0236, 0.4573]]}, "structure_after_r2scan": {"lattice_angstrom": [[10.88, 0.0, 0.0], [0.0, 10.88, 0.0], [0.0, 0.0, 32.974]], "sites_fractional": [["Si", 0.9829, 0.9762, 0.4128], ["Si", 0.2758, 0.2653, 0.4097], ["Si", 0.0143, 0.5126, 0.4144], ["Si", 0.2184, 0.722, 0.4151], ["Si", 0.5213, 0.0132, 0.4096], ["Si", 0.718, 0.2269, 0.414], ["Si", 0.4866, 0.4674, 0.4106], ["Si", 0.7758, 0.7665, 0.4129], ["Si", 0.1262, 0.3742, 0.3726], ["Si", 0.3787, 0.1214, 0.3694], ["Si", 0.1238, 0.8688, 0.3717], ["Si", 0.3736, 0.6219, 0.375], ["Si", 0.623, 0.3651, 0.3687], ["Si", 0.8738, 0.1251, 0.3744], ["Si", 0.631, 0.8708, 0.3711], ["Si", 0.8767, 0.6207, 0.372], ["Si", 0.9993, 0.249, 0.3314], ["Si", 0.2479, 0.997, 0.3303], ["Si", 0.9978, 0.7474, 0.3295], ["Si", 0.2498, 0.5003, 0.3307], ["Si", 0.498, 0.2466, 0.3275], ["Si", 0.7524, 0.0007, 0.3302], ["Si", 0.4983, 0.7475, 0.3315], ["Si", 0.749, 0.4985, 0.3304], ["Si", 0.125, 0.125, 0.2887], ["Si", 0.375, 0.375, 0.2887], ["Si", 0.125, 0.625, 0.2887], ["Si", 0.375, 0.875, 0.2887], ["Si", 0.625, 0.125, 0.2887], ["Si", 0.875, 0.375, 0.2887], ["Si", 0.625, 0.625, 0.2887], ["Si", 0.875, 0.875, 0.2887], ["Si", 0.0, 0.0, 0.2475], ["Si", 0.25, 0.25, 0.2475], ["Si", 0.0, 0.5, 0.2475], ["Si", 0.25, 0.75, 0.2475], ["Si", 0.5, 0.0, 0.2475], ["Si", 0.75, 0.25, 0.2475], ["Si", 0.5, 0.5, 0.2475], ["Si", 0.75, 0.75, 0.2475], ["Si", 0.125, 0.375, 0.2062], ["Si", 0.375, 0.125, 0.2062], ["Si", 0.125, 0.875, 0.2062], ["Si", 0.375, 0.625, 0.2062], ["Si", 0.625, 0.375, 0.2062], ["Si", 0.875, 0.125, 0.2062], ["Si", 0.625, 0.875, 0.2062], ["Si", 0.875, 0.625, 0.2062], ["Si", 0.0, 0.25, 0.165], ["Si", 0.25, 0.0, 0.165], ["Si", 0.0, 0.75, 0.165], ["Si", 0.25, 0.5, 0.165], ["Si", 0.5, 0.25, 0.165], ["Si", 0.75, 0.0, 0.165], ["Si", 0.5, 0.75, 0.165], ["Si", 0.75, 0.5, 0.165], ["Si", 0.125, 0.125, 0.1237], ["Si", 0.375, 0.375, 0.1237], ["Si", 0.125, 0.625, 0.1237], ["Si", 0.375, 0.875, 0.1237], ["Si", 0.625, 0.125, 0.1237], ["Si", 0.875, 0.375, 0.1237], ["Si", 0.625, 0.625, 0.1237], ["Si", 0.875, 0.875, 0.1237], ["Si", 0.9995, 0.0005, 0.0839], ["Si", 0.2509, 0.2505, 0.0818], ["Si", 0.9968, 0.5046, 0.0815], ["Si", 0.2506, 0.7505, 0.0824], ["Si", 0.4979, 0.0027, 0.0806], ["Si", 0.7439, 0.2555, 0.0821], ["Si", 0.5014, 0.4992, 0.0831], ["Si", 0.7511, 0.7493, 0.0822], ["Si", 0.1295, 0.3857, 0.042], ["Si", 0.3723, 0.1271, 0.0371], ["Si", 0.1269, 0.8792, 0.0422], ["Si", 0.3782, 0.6246, 0.0428], ["Si", 0.6208, 0.3795, 0.038], ["Si", 0.8706, 0.1267, 0.0445], ["Si", 0.6259, 0.8738, 0.0414], ["Si", 0.8734, 0.6276, 0.0373], ["Si", 0.0103, 0.243, 0.0074], ["Si", 0.2163, 0.0253, 0.9982], ["Si", 0.9877, 0.7792, 0.0001], ["Si", 0.2736, 0.4921, 0.9989], ["Si", 0.4725, 0.2779, 0.9965], ["Si", 0.7728, 0.9808, 0.003], ["Si", 0.5135, 0.7342, 0.0014], ["Si", 0.72, 0.5282, 0.9958], ["O", 0.837, 0.7225, 0.7988], ["Ta", 0.1344, 0.9436, 0.7358], ["O", 0.6987, 0.2798, 0.6457], ["O", 0.6539, 0.7365, 0.6487], ["La", 0.0412, 0.6889, 0.8265], ["La", 0.4366, 0.6968, 0.822], ["O", 0.3263, 0.5777, 0.6748], ["O", 0.2746, 0.4582, 0.5693], ["O", 0.4653, 0.9331, 0.6018], ["O", 0.9522, 0.4578, 0.4549], ["O", 0.3798, 0.8583, 0.5278], ["La", 0.745, 0.2075, 0.712], ["O", 0.0223, 0.5967, 0.5503], ["La", 0.1156, 0.2077, 0.6697], ["La", 0.7463, 0.5621, 0.7584], ["O", 0.2459, 0.6425, 0.8574], ["O", 0.8412, 0.3567, 0.5433], ["O", 0.7047, 0.015, 0.6668], ["O", 0.5185, 0.2011, 0.8136], ["O", 0.1015, 0.861, 0.8751], ["La", 0.4833, 0.1402, 0.6452], ["O", 0.886, 0.8876, 0.9887], ["O", 0.6982, 0.3426, 0.7786], ["O", 0.2198, 0.5681, 0.9609], ["O", 0.6261, 0.486, 0.7061], ["La", 0.2295, 0.6819, 0.5349], ["O", 0.7501, 0.7884, 0.9056], ["La", 0.5729, 0.8983, 0.9104], ["La", 0.7936, 0.1843, 0.5843], ["La", 0.9682, 0.2317, 0.4831], ["La", 0.4984, 0.7177, 0.4739], ["O", 0.8762, 0.8749, 0.4271], ["O", 0.2428, 0.1913, 0.8606], ["O", 0.6268, 0.554, 0.8193], ["O", 0.7309, 0.7185, 0.4571], ["O", 0.3421, 0.6801, 0.5985], ["O", 0.4436, 0.8017, 0.9644], ["La", 0.753, 0.4926, 0.4912], ["La", 0.2207, 0.9869, 0.8321], ["La", 0.4756, 0.0314, 0.7647], ["O", 0.3658, 0.3799, 0.9839], ["O", 0.1834, 0.8037, 0.7061], ["O", 0.4487, 0.3882, 0.8648], ["La", 0.417, 0.4022, 0.7171], ["Ta", 0.565, 0.3775, 0.8191], ["La", 0.0878, 0.6016, 0.6783], ["O", 0.726, 0.8034, 0.7327], ["O", 0.515, 0.1958, 0.7143], ["O", 0.1819, 0.3521, 0.7286], ["O", 0.9555, 0.2958, 0.9646], ["O", 0.8428, 0.9556, 0.8345], ["O", 0.9425, 0.2956, 0.7113], ["O", 0.7615, 0.2903, 0.4558], ["O", 0.7266, 0.0289, 0.9593], ["Ta", 0.6494, 0.8644, 0.6854], ["Ta", 0.3459, 0.5011, 0.622], ["O", 0.6032, 0.8576, 0.8103], ["O", 0.1237, 0.3043, 0.5215], ["La", 0.2596, 0.7704, 0.9205], ["O", 0.032, 0.8308, 0.5447], ["O", 0.9289, 0.6034, 0.8803], ["O", 0.1155, 0.6184, 0.4272], ["O", 0.8063, 0.7767, 0.5743], ["Ta", 0.7588, 0.8798, 0.7917], ["Ta", 0.4914, 0.0033, 0.5489], ["O", 0.2289, 0.982, 0.9517], ["La", 0.7976, 0.1751, 0.8275], ["Ta", 0.0312, 0.3794, 0.7554], ["La", 0.5671, 0.7254, 0.5814], ["La", 0.2623, 0.9946, 0.4774], ["O", 0.4545, 0.9442, 0.4469], ["O", 0.8718, 0.0874, 0.5257], ["O", 0.9816, 0.2275, 0.6166], ["O", 0.0631, 0.8865, 0.7833], ["O", 0.7252, 0.0412, 0.7654], ["O", 0.7697, 0.4777, 0.9519], ["La", 0.9113, 0.9073, 0.9058], ["Ta", 0.965, 0.7178, 0.5867], ["O", 0.9167, 0.5825, 0.626], ["O", 0.6194, 0.1175, 0.4261], ["O", 0.1592, 0.4478, 0.6389], ["O", 0.6923, 0.3443, 0.8646], ["O", 0.1142, 0.1402, 0.9917], ["O", 0.1168, 0.388, 0.9001], ["La", 0.045, 0.401, 0.5793], ["O", 0.6152, 0.6233, 0.5248], ["O", 0.2579, 0.7825, 0.458], ["O", 0.4296, 0.4501, 0.7869], ["O", 0.3803, 0.3671, 0.4269], ["O", 0.0266, 0.0329, 0.7051], ["O", 0.513, 0.7056, 0.8841], ["O", 0.6499, 0.0948, 0.8843], ["O", 0.0382, 0.7449, 0.955], ["La", 0.7462, 0.2321, 0.9311], ["O", 0.9764, 0.2705, 0.7956], ["O", 0.6158, 0.6331, 0.9834], ["O", 0.3466, 0.5656, 0.4953], ["O", 0.4877, 0.9041, 0.6975], ["O", 0.6239, 0.916, 0.5273], ["O", 0.9157, 0.1366, 0.8935], ["La", 0.4524, 0.177, 0.8844], ["O", 0.0891, 0.7627, 0.6256], ["La", 0.0057, 0.5199, 0.9379], ["La", 0.8497, 0.8917, 0.5108], ["La", 0.1053, 0.1895, 0.9153], ["O", 0.3889, 0.341, 0.6466], ["O", 0.5734, 0.1362, 0.576], ["La", 0.2961, 0.8499, 0.6457], ["O", 0.3829, 0.9583, 0.8789], ["O", 0.5219, 0.5213, 0.6103], ["O", 0.9478, 0.5288, 0.7337], ["O", 0.5665, 0.5136, 0.4488], ["O", 0.5295, 0.2283, 0.9541], ["O", 0.1014, 0.4974, 0.7957], ["O", 0.3818, 0.1139, 0.5209], ["La", 0.3202, 0.3529, 0.508], ["La", 0.7035, 0.5912, 0.8865], ["O", 0.3525, 0.8704, 0.7938], ["La", 0.7073, 0.4898, 0.6435], ["La", 0.2417, 0.4177, 0.844], ["O", 0.2778, 0.0604, 0.6531], ["O", 0.2507, 0.0582, 0.754], ["O", 0.225, 0.2071, 0.4517], ["O", 0.0363, 0.0217, 0.4565]]}, "definitions": "The barrier for holes is the channel's valence edge less the insulator's, and that for electrons is the insulator's conduction edge less the channel's. By our own rule, the glass's valence edge passes over one filled level for every 20 anions, which in oxides usually puts it 0.2 to 0.7 eV under the highest, and with nitrogen can put it further. Its conduction edge passes over up to as many empty levels that are spread over fewer than ten atoms.", "run_times": ["r²SCAN and HSE06 on the channel's crystal in our DFT code (8 atoms): 26 s on 16 vCPUs (Intel Xeon).", "melt, quench and vibrations of the glass with PET-MAD, 6 runs (92 atoms): 777 to 932 s each on 4 vCPUs (Intel Xeon).", "r²SCAN relaxation of the glass in our DFT code, 6 runs (92 atoms): 192 to 1,017 s each on 16 vCPUs (AMD EPYC, Intel Xeon).", "levels of the glass in our DFT code, once with HSE06 and twice with dielectric-dependent PBE0, 6 runs (92 atoms): 218 to 322 s each on 16 vCPUs (AMD EPYC).", "melt and quench of the insulator on the channel with PET-MAD, 10 runs (212 atoms): 1,022 to 1,381 s each on 16 vCPUs (AMD EPYC).", "r²SCAN relaxation of the stack in our DFT code, 10 runs (212 atoms): 130 to 277 s each on 16 vCPUs (AMD EPYC, Intel Xeon)."]}